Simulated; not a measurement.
{"formula": "HfZr2IrAu2In3", "space_group": "Amm2", "property": "electric field gradients and quadrupole couplings", "method": {"name": "r²SCAN", "program": "dft", "known_error": "These runs use's own PAW data, which differ from the ground state's."}, "notes": ["The gradients are for atoms at rest. Vzz is the tensor's principal value of largest size. A coupling is the size of eQVzz/h, for the isotope's tabulated quadrupole moment Q (Stone, IAEA, INDC(NDS)-0833, 2021). A site's number counts its element's sites in the structure's order.", "Spin–orbit coupling is left out, which can move the gradients at and beside Hf, Ir, Au and In. In our tests it moved some heavy elements' by next to nothing, and Bi's in Bi₂Se₃ by over half."], "caution": "Some of these results are doubtful; see the notes after them.", "values": {"sites": {"Hf": {"Vzz_1e21_V_per_m2": -7.12, "asymmetry": 0.42, "isotope": "177Hf", "quadrupole_coupling_size_MHz": 580, "highest_NQR_line_MHz": 122}, "Zr": {"Vzz_1e21_V_per_m2": -3.01, "asymmetry": 0.0, "isotope": "91Zr", "quadrupole_coupling_size_MHz": 12.8, "highest_NQR_line_MHz": 3.84}, "Ir": {"Vzz_1e21_V_per_m2": -2.05, "asymmetry": 0.51, "isotope": "191Ir", "quadrupole_coupling_size_MHz": 40.5, "highest_NQR_line_MHz": 21.1}, "Au": {"Vzz_1e21_V_per_m2": -2.67, "asymmetry": 0.65, "Vzz_axis": "along a", "isotope": "197Au", "quadrupole_coupling_size_MHz": 35.3, "highest_NQR_line_MHz": 18.8}, "In1": {"Vzz_1e21_V_per_m2": 5.04, "asymmetry": 0.95, "isotope": "115In", "quadrupole_coupling_size_MHz": 94.2, "highest_NQR_line_MHz": 14.5}, "In2": {"Vzz_1e21_V_per_m2": -6.16, "asymmetry": 0.52, "isotope": "115In", "quadrupole_coupling_size_MHz": 115, "highest_NQR_line_MHz": 18.7}}}, "structure": {"cell": {"a": 4.087, "b": 12.351, "c": 7.178}, "sites": [["Hf", "2a", 0, 0, 0], ["Zr", "4d", 0, 0.1991, 0.4067], ["Ir", "2a", 0, 0, 0.6109], ["Au", "4e", 0.5, 0.1639, 0.104], ["In", "2b", 0.5, 0, 0.3541], ["In", "4e", 0.5, 0.1289, 0.7312]], "relaxed_in": "r²SCAN", "starting_structure": "a calculated one from the Open Quantum Materials Database"}, "ground_state": {"method": "r²SCAN", "program": "dft", "energy_above_hull_meV_per_atom": 84, "magnetic_order": "none"}, "notes_on_the_results": {"notes": ["By Löwdin's projections in the DFT code, Au's d orbitals hold 9.49 electrons, and dxy + dx²−y² − (dxz + dyz)/2 − dz² is −0.01, with z along the axis of Vzz. These counts move charge from anions to cations, so they compare only between sites with like neighbours, and to about 0.03 electron. A positive imbalance makes Vzz more positive, but uneven p orbitals, which aren't counted, often outweigh it.", "The gradient at Au is less sure than the known error says. Those of linear gold(I) were 11 to 38% too small, and those of square-planar gold(III) up to 1.9 mm/s off, most of all where the measured one is near zero.", "The gradient at Ir is less sure than the known error says.", "At Hf, Zr, Ir, In1 and In2, a coarser mesh of k-points may change the gradient by up to a quarter, or by 0.04 × 10²¹ V/m² where it is small.", "Where the asymmetry is near 1, Vzz's sign and axis say little."]}, "run_times": {"this_property": ["r²SCAN single point with electric field gradients (9 atoms, 2,448 k-points): 39 s on 16 vCPUs (Intel Xeon).", "r²SCAN single point with electric field gradients on a coarser k-mesh as a check (9 atoms, 1,056 k-points): 2.9 min on 4 vCPUs (Intel Xeon).", "r²SCAN single point (9 atoms, 480 k-points): 75 s on 4 vCPUs (Intel Xeon).", "Together these used 27 vCPU-minutes."]}}